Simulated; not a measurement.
{"series": "Mo((CH3)3CN)2(N(CH3)2)2* → Mo((CH3)3CN)(N(CH3)2)2* + (CH3)3CN* on Mo(110)", "what_changes": "the layer that covers the face", "about": "These values are gathered from the members' own records, and the series may have further members that aren't given here. A pair of members is compared in the methods that have both. The methods disagree on it if two put it in opposite orders, each by more than any stated margin, and it's otherwise too close to tell if one is within that margin. Signs are counted likewise. A percentage is null where the mean size is within the margin. Agreement between methods doesn't show that they're right.", "quantities": [{"quantity": "the top above the free molecule, in eV", "methods_and_checks": ["Plane-wave PAW DFT. rev-vdW-DF2 made the structures and vibrations, from starts that learned potentials proposed, and r²SCAN+rVV10, optB88-vdW and RPBE are single points on those structures. optB88-vdW is close kin to rev-vdW-DF2, so their agreement shows little. RPBE has no dispersion, so it binds large fragments too weakly, to the slab and to each other. A star marks what is adsorbed. Energies are electronic, with no zero-point energy unless they say so. PET-MAD ran with D3 dispersion. A covered cell keeps its whole layer, and no barrier to getting through that is counted. Against 15 barriers of small molecules on Ru, Rh, Ir and NiAl, derived from measurements (three are those of functionals that match molecular beams, one of them RPBE), the mean absolute error was 0.41 eV (46% of the mean size) in rev-vdW-DF2, 0.50 (55%) in r²SCAN+rVV10, 0.35 (39%) in optB88-vdW and 0.16 (18%) in RPBE. On average rev-vdW-DF2 put the 7 from the gas 0.56 eV (77%) too low, the 5 splittings on the surface 0.29 eV (31%) too low and the 3 recombinations 0.28 eV (22%) too high. In rev-vdW-DF2, 29 differences between them of over 0.2 eV (0.87 on average) were 58% off, and 86% had the right sign. So rev-vdW-DF2 missed our pass mark (0.2 eV and 25%, with differences under 50% off and 85% right in sign). RPBE met it. Trends between faces are barely tested. No measured case had a halogen, a precursor or a large ligand, or was on Mo or a silicide. That check is of clean faces. Among spectators only two values were checked, water's binding among O on Ru and CO's barrier to burning among O on Rh (with 0.44 of a layer, against the measured 0.5), and the mean absolute error was 0.18 eV (20% of the mean size) in rev-vdW-DF2, 0.33 (37%) in r²SCAN+rVV10, 0.18 (21%) in optB88-vdW and 0.27 (30%) in RPBE. These are too few for a pass."], "members": [{"member": "none", "rev-vdW-DF2": -4.22, "r²SCAN+rVV10": -4.81, "optB88-vdW": -4.24, "RPBE": -0.22}, {"member": "(CH3)3CN*, 2 in the cell, or 1.1 a nm²", "note": "On the lowest proposed path DFT couldn't converge this step's saddle, so the barrier is only an estimate, which may be too high or too low. Its own record lists doubts.", "rev-vdW-DF2": -3.66, "r²SCAN+rVV10": -4.29, "optB88-vdW": -3.77, "RPBE": 1.18}, {"member": "N(CH3)2*, 3 in the cell, or 1.7 a nm²", "rev-vdW-DF2": -3.9, "r²SCAN+rVV10": -4.51, "optB88-vdW": -4.0, "RPBE": 0.97}, {"member": "(CH3)3CN*, 4 in the cell, or 2.3 a nm²", "rev-vdW-DF2": -0.81, "r²SCAN+rVV10": -1.44, "optB88-vdW": -0.94, "RPBE": 5.0}, {"member": "C2H5*, 6 in the cell, or 3.4 a nm²", "note": "Its own record lists doubts.", "rev-vdW-DF2": -1.61, "r²SCAN+rVV10": -2.18, "optB88-vdW": -1.91, "RPBE": 3.57}, {"member": "N(CH3)2*, 6 in the cell, or 3.4 a nm²", "note": "The Mo–N distance is already 2.94 Å in the minimum before this saddle, which is past what counts as a bond. Its own record lists doubts.", "rev-vdW-DF2": 0.63, "r²SCAN+rVV10": -0.07, "optB88-vdW": 0.41, "RPBE": 6.65}, {"member": "CO*, 8 in the cell, or 4.6 a nm²", "note": "Its own record lists doubts.", "rev-vdW-DF2": -4.01, "r²SCAN+rVV10": -4.46, "optB88-vdW": -4.32, "RPBE": 0.54}, {"member": "H*, 8 in the cell, or 4.6 a nm²", "rev-vdW-DF2": -4.09, "r²SCAN+rVV10": -4.74, "optB88-vdW": -4.13, "RPBE": -0.01}, {"member": "NH*, 8 in the cell, or 4.6 a nm²", "rev-vdW-DF2": -2.87, "r²SCAN+rVV10": -3.35, "optB88-vdW": -2.99, "RPBE": 1.47}, {"member": "O*, 8 in the cell, or 4.6 a nm²", "rev-vdW-DF2": -3.59, "r²SCAN+rVV10": -4.25, "optB88-vdW": -3.73, "RPBE": 0.7}, {"member": "CH3*, 10 in the cell, or 5.7 a nm²", "note": "Its own record lists doubts.", "rev-vdW-DF2": -0.04, "r²SCAN+rVV10": -0.54, "optB88-vdW": -0.35, "RPBE": 5.01}, {"member": "CO*, 16 in the cell, or 9.1 a nm²", "note": "Its own record lists doubts.", "rev-vdW-DF2": 1.83, "r²SCAN+rVV10": 1.11, "optB88-vdW": 1.96, "RPBE": 7.83}, {"member": "H*, 16 in the cell, or 9.1 a nm²", "rev-vdW-DF2": -3.58, "r²SCAN+rVV10": -4.2, "optB88-vdW": -3.63, "RPBE": 0.65}, {"member": "NH*, 16 in the cell, or 9.1 a nm²", "note": "Its own record lists doubts. ", "r²SCAN+rVV10": -0.35, "optB88-vdW": 0.24, "RPBE": 5.44}, {"member": "O*, 16 in the cell, or 9.1 a nm²", "note": "Its own record lists doubts.", "rev-vdW-DF2": -2.57, "r²SCAN+rVV10": -3.17, "optB88-vdW": -2.68, "RPBE": 2.17}, {"member": "Si*, 20 in the cell, or 11.4 a nm²", "note": "Its own record lists doubts.", "rev-vdW-DF2": -1.71, "r²SCAN+rVV10": -2.34, "optB88-vdW": -1.74, "RPBE": 1.95}, {"member": "Al*, 25 in the cell, or 14.3 a nm²", "note": "Its own record lists doubts.", "rev-vdW-DF2": -1.52, "r²SCAN+rVV10": -2.07, "optB88-vdW": -1.66, "RPBE": 1.8}, {"member": "Zn*, 25 in the cell, or 14.3 a nm²", "rev-vdW-DF2": 0.93, "r²SCAN+rVV10": 0.03, "optB88-vdW": 0.66, "RPBE": 4.14}, {"member": "B*, 42 in the cell, or 24.0 a nm²", "note": "Its own record lists doubts.", "rev-vdW-DF2": -3.0, "r²SCAN+rVV10": -3.02, "optB88-vdW": -3.02, "RPBE": 0.31}]}]}